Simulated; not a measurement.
{"step": "CH2C(O)CCHCHC* + O* → CHC(O)CCHCHC* + OH*", "face": "Rh(211)", "about": "Part of a network of reactions for the thermal atomic layer deposition of Rh on itself. The slab was cut from the crystal at rev-vdW-DF2's lattice (a = 3.811 Å), and is 8.4 Å thick, with its lowest 50% of atoms held. It has (111) terraces three atoms wide, between (100) steps. In rev-vdW-DF2's tests of this slab with Cl, CO and an adatom, a finer k-mesh than the energies' moved an energy of adsorption by up to 0.02 eV (1.3%), a wider cell (where the site was the same) by 0.006 eV (0.4%), and more held layers by 0.03 eV (1.7%), where the percentages are of those energies' mean size. The clean slab has no moment in rev-vdW-DF2, but r²SCAN+rVV10 has a magnetic state that is 2 meV an atom lower, which isn't used.", "method": "Plane-wave PAW DFT in our DFT code. rev-vdW-DF2 made the structures and vibrations, from starts that learned potentials proposed, and r²SCAN+rVV10, optB88-vdW and RPBE are single points on those structures. optB88-vdW is close kin to rev-vdW-DF2, so their agreement shows little, and RPBE has no dispersion, so it binds large fragments too weakly. A star marks what is adsorbed. Each fragment is alone in its cell on a clean face, where a film that grows is crowded and rough. Energies are electronic, with no zero-point energy unless they say so. The slab is Rh72, with its lowest 36 atoms held, in a cell of 1.07 nm² by 25 Å, with a dipole correction. Its k-mesh is 2×2 shifted for structures and 3×3 for energies, which are extrapolated from a Gaussian smearing of 0.2 eV. Each energy had a search for lower electronic states. rev-vdW-DF2's also tested for a magnet, and the other methods have spin only where it found one. Wavenumbers are with the slab held still, so by the reduced mass the stretch of a bond to one of its atoms is too low, by up to about half where that atom is much the lighter. Reactants and products are each at their lowest found, and apart, from runs that aren't among those timed here. Atoms count as bonded within 1.22 times the sum of their covalent radii plus 0.1 Å, and hollows of different stacking aren't told apart.", "search": "The learned potential PET-MAD began 18 scans and 40 guesses with the bonds half made, and refined the lowest, which it also tried at 24 other places. Another learned potential climbed from 32 copies of the lowest tops. DFT tried 2 of the lowest paths, and a lower one may exist. Moves between sites and conformers are taken to be faster than the step. One calculator jumped between all these structures, which is the likely cause of any warning on its trajectory's energy.", "known_errors": ["Against 15 barriers of small molecules on Ru, Rh, Ir and NiAl, derived from measurements (three are those of functionals that match molecular beams, one of them RPBE), the mean absolute error was 0.41 eV (46% of the mean size) in rev-vdW-DF2, 0.50 (55%) in r²SCAN+rVV10, 0.35 (39%) in optB88-vdW and 0.16 (18%) in RPBE. On average rev-vdW-DF2 put the 7 from the gas 0.56 eV (77%) too low, the 5 splittings on the surface 0.29 eV (31%) too low and the 3 recombinations 0.28 eV (22%) too high. In rev-vdW-DF2, 29 differences between them of over 0.2 eV (0.87 on average) were 58% off, and 86% had the right sign. So rev-vdW-DF2 missed our pass mark (0.2 eV and 25%, with differences under 50% off and 85% right in sign). RPBE met it. Trends between faces are barely tested. No measured case had a halogen, a precursor or a large ligand, or was on Mo or a silicide.", "A random 162 steps were searched again on PET-MAD alone, about three times as hard and from another seed. In rev-vdW-DF2 its top was over 0.1 eV lower (about 14% of a typical barrier) in 24, and that much higher in 11. Only 10 of the lower ones were converged saddles that lead to the products, and those were at most 0.5 eV lower.", "As a test of the program alone, VASP made r²SCAN+rVV10 single points on the same structures for 1099 steps of smaller fragments without spin. Its barriers differed from our DFT code's by a mean 0.004 eV (0.6% of their mean size), and by at most 0.03."], "outcome": "The top is a saddle that was converged on DFT's forces, with a negative curvature along its mode. DFT relaxations from its two sides gave the structures before and after it. Those could stop at 0.05 eV/Å, so either may be a shelf and no true minimum.", "top_above_the_reactants_eV": {"rev-vdW-DF2": 1.32, "r²SCAN+rVV10": 1.38, "optB88-vdW": 1.4, "RPBE": 1.45, "range": "0.13 eV, 9% of their mean size (0.08 eV without RPBE)"}, "reaction_energy_eV": {"rev-vdW-DF2": -0.11, "r²SCAN+rVV10": -0.25, "optB88-vdW": -0.01, "RPBE": 0.04, "range": "0.29 eV, 283% of their mean size (0.24 eV without RPBE)", "signs": "differ, but only by RPBE's"}, "rates": {"about": "By transition-state theory, at kT/h over the highest in free energy of the top and the two sides, with no tunnelling, diffusion or count of equivalent paths. Where two fragments meet, a constant is per site, and is to be multiplied by both coverages. The adsorbate's atoms vibrate harmonically on a rigid slab, with imaginary modes and those under 50 cm⁻¹ raised to that, which understates the entropy of what is loosely bound.", "°C": [200, 300, 400], "forward": {"rev-vdW-DF2_zero_point_change_to_the_top_eV": -0.17, "rev-vdW-DF2_prefactor_over_the_top_at_300_°C_per_s": "4.8e+12", "log10_rate_constant_per_s": {"rev-vdW-DF2": [0.4, 2.6, 4.1], "r²SCAN+rVV10": [-0.3, 2.0, 3.6], "optB88-vdW": [-0.5, 1.9, 3.5], "RPBE": [-1.1, 1.4, 3.1], "range": [1.5, 1.2, 1.0], "range_without_RPBE": [0.9, 0.7, 0.6]}}, "backward": {"rev-vdW-DF2_zero_point_change_to_the_top_eV": -0.15, "rev-vdW-DF2_prefactor_over_the_top_at_300_°C_per_s": "3.7e+12", "log10_rate_constant_per_s": {"rev-vdW-DF2": [-1.1, 1.3, 3.0], "r²SCAN+rVV10": [-3.3, -0.5, 1.5], "optB88-vdW": [-0.9, 1.5, 3.2], "RPBE": [-1.0, 1.4, 3.1], "range": [2.4, 2.0, 1.7], "range_without_RPBE": [2.4, 2.0, 1.7]}}}, "in_rev-vdW-DF2": {"apart": {"CH2C(O)CCHCHC*": "C to 3 Rh; C to 1 Rh (×3); C to 2 Rh; O to 1 Rh", "O*": "O to 2 Rh", "CHC(O)CCHCHC*": "C to 3 Rh; C to 1 Rh (×2); C to 2 Rh (×2); O to 1 Rh", "OH*": "O to 2 Rh"}, "along_the_path": {"before": {"eV_against_the_top_on_the_structures_mesh": -1.31, "parting_C8–H10_Å": 1.1, "forming_H10–O12_Å": 2.94, "bonded": "C to 3 Rh; C to 1 Rh (×3); C to 2 Rh; O to 1 Rh; O to 2 Rh"}, "top": {"eV_against_the_top_on_the_structures_mesh": 0.0, "parting_C8–H10_Å": 1.43, "forming_H10–O12_Å": 1.24, "bonded": "C to 3 Rh; C to 1 Rh (×3); C to 2 Rh; O to 1 Rh; O to 2 Rh"}, "after": {"eV_against_the_top_on_the_structures_mesh": -1.15, "parting_C8–H10_Å": 3.37, "forming_H10–O12_Å": 0.98, "bonded": "C to 3 Rh; C to 1 Rh (×2); C to 2 Rh (×2); O to 1 Rh; O to 2 Rh"}}, "at_the_top": {"bonds_to_the_slab_Å": {"C1–Rh(s)": [1.98, 2.0, 2.03], "C2–Rh(s)": [2.26], "C4–Rh(s)": [2.43], "C6–Rh(s)": [2.02, 2.07], "C8–Rh(s)": [2.07], "O11–Rh(s)": [2.08], "O12–Rh(s)": [2.0, 2.01]}, "own_bonds_Å": {"C1–C2": 1.46, "C2–C4": 1.45, "C4–C6": 1.44, "C6–C7": 1.49, "C7–C8": 1.43, "C7–O11": 1.31, "H10–O12": 1.24}, "bader_charge_e": -1.54, "bader_charges_e": {"C1": -0.33, "C2": -0.07, "C4": -0.07, "C6": -0.2, "C7": 0.7, "C8": -0.31, "O11": -1.03, "O12": -0.85}, "work_function_eV": {"clean": 5.15, "with_it": 5.13}, "d_band_centre_of_the_bonded_atoms_when_clean_eV": -1.73, "largest_move_of_a_slab_atom_Å": 0.17, "wavenumbers_cm-1": "1574i 130 151 241 263 284 305 333 352 369 395 426 438 497 504 591 606 622 681 743 758 831 895 972 1058 1074 1143 1163 1232 1263 1271 1316 1345 2882 3000 3020", "structure_Å": "C1 0.00 0.00 0.22; C2 -0.85 -0.71 1.17; H3 -0.35 -1.27 1.97; C4 -2.19 -0.23 1.46; H5 -2.56 -0.41 2.48; C6 -2.90 0.75 0.68; C7 -3.67 1.90 1.23; C8 -3.14 3.23 1.22; H9 -3.87 3.96 1.61; H10 -1.95 3.93 1.57; O11 -4.91 1.68 1.59; O12 -1.14 4.88 1.53; Rh(s) -0.56 -0.80 -1.51; Rh(s) -0.21 1.80 -0.62; Rh(s) 1.87 0.04 -0.57; Rh(s) -1.87 -2.41 0.07; Rh(s) -4.07 -0.82 0.04; Rh(s) -2.64 0.97 -1.31; Rh(s) -2.36 3.51 -0.68; Rh(s) -6.14 0.93 0.10; Rh(s) 0.12 4.31 0.08; Rh(s) -1.93 6.03 0.09"}}, "run_times": ["a search for a fragment's poses with the learned potential PET-MAD (83 atoms): 696 s on 16 vCPUs (AMD EPYC).", "a search for a step's saddles with the learned potential PET-MAD (84 atoms): 1,674 s on 16 vCPUs (AMD EPYC).", "rev-vdW-DF2 search for a saddle and its ends in our DFT code, with the learned potential PET-MAD choosing the steps (84 atoms): 616 s on 16 vCPUs (AMD EPYC).", "rev-vdW-DF2 relaxation of a slab in our DFT code (72 atoms): 34 s on 16 vCPUs (AMD EPYC).", "rev-vdW-DF2 single point on a slab in our DFT code, with a search for lower electronic states, 3 runs (72 to 84 atoms): 25 to 1,146 s each on 16 vCPUs (AMD EPYC, Intel Xeon).", "r²SCAN+rVV10 single point on a slab in our DFT code, with a search for lower electronic states, 2 runs (72 to 84 atoms): 122 to 175 s each on 16 vCPUs (AMD EPYC, Intel Xeon).", "optB88-vdW single point on a slab in our DFT code, with a search for lower electronic states, 2 runs (72 to 84 atoms): 38 to 58 s each on 16 vCPUs (AMD EPYC).", "RPBE single point on a slab in our DFT code, with a search for lower electronic states, 2 runs (72 to 84 atoms): 29 to 46 s each on 16 vCPUs (AMD EPYC).", "searches for saddles and their ends with a learned potential, and not DFT (84 atoms): 28 s on one shared H100.", "rev-vdW-DF2 force constants of an adsorbate by finite differences in our DFT code, 2 runs (84 atoms): 626 to 640 s each on 16 vCPUs (AMD EPYC)."]}